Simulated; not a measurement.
{"formula": "In2Se", "space_group": "Pnnm", "property": "orbital make-up of the electronic states", "method": {"name": "r²SCAN+rVV10, with Löwdin's projections of the states", "program": "our DFT code", "known_error": "In our tests on 61 crystals, our DFT code and VASP agreed within 0.05 eV on a centre and 1 point on a share nine times in ten, but another choice of orbitals often changes a share by 10 to 60% of itself, and typically moves a centre by 0.1 eV, or by 0.3 for an early metal's d and 0.7 for a metal's p."}, "notes": ["Our DFT code projects the states on free atoms' orbitals, made orthogonal by Löwdin's method, and our own script averages over energy, so counts and shares are approximate.", "A shell's centre is the mean energy of the middle 80% of its filled states, over all its element's atoms, and its marks are the means around their 10% and 90% points. Its count includes its share of the bonds, so a formally empty shell has one too.", "Energies are from the Fermi level, and states are counted down to −17 eV. A shell may have gaps between its marks, so its centre is a mean and needn't be a level. Weight in a distant band can pull a mark far out, and the centre too.", "Densities of states are of both spins, and are converged to about 5%, except beside narrow peaks and in dips. Those at the Fermi level are averaged over about 0.1 eV, so beside a steep edge they take in its tail.", "The rest of the states lies in shells that aren't named, such as most elements' outer s, or in no orbital, as between the atoms.", "These states are calculated without spin–orbit coupling, which would split In 5p and Se 4p."], "caution": "The crystal's structure or ground state is in some doubt; see the notes after the results.", "structure": {"cell": {"a": 11.352, "b": 15.187, "c": 3.868}, "sites": [["In", "4g", 0.0879, 0.1138, 0], ["In", "4g", 0.1842, 0.4794, 0], ["In", "4g", 0.2576, 0.7485, 0], ["In", "4g", 0.3936, 0.1297, 0], ["Se", "4g", 0.0685, 0.3195, 0], ["Se", "4g", 0.158, 0.9181, 0]], "relaxed_in": "r²SCAN+rVV10", "starting_structure": "a calculated one from the Materials Project"}, "values": {"filled_shells": {"In 5s": {"electrons_per_atom": 1.4, "centre_eV": -4.7, "lower_mark_eV": -8.0, "upper_mark_eV": -1.1}, "In 5p": {"electrons_per_atom": 1.5, "centre_eV": null, "lower_mark_eV": null, "upper_mark_eV": -0.9}, "Se 4p": {"electrons_per_atom": 4.5, "centre_eV": -3.61, "lower_mark_eV": -6.3, "upper_mark_eV": -1.5}}, "states_at_the_fermi_level_per_eV_per_atom": 0.33, "mean_states_per_eV_per_atom_in_ranges_from_the_fermi_level": {"−1.5 to 0 eV": 0.3, "−0.3 to 0 eV": 0.26, "0 to 0.3 eV": 0.33, "0 to 1.5 eV": 0.37}, "shares_at_the_fermi_level_percent": {"In 5p": 47, "In 5s": 28, "Se 4p": 19, "the rest": 5}, "states_at_the_fermi_level_per_eV_per_atom_of_its_element": {"In 5s": 0.14, "In 5p": 0.23, "Se 4p": 0.19}}, "ground_state": {"method": "r²SCAN+rVV10", "program": "our DFT code", "energy_above_hull_meV_per_atom": 123, "magnetic_order": "none"}, "notes_on_the_results": {"notes": ["Part of In 5p lies far down, among the s bands, which pull its lower mark down to −11.7 eV, and can pull its centre too, which comes out at −4.24 eV, so neither is given as a value.", "Within 1.5 eV of the Fermi level the density of states, per eV and atom and averaged over about 0.1 eV, is highest (0.49) at the upper end of that range. Within 1.5 eV of the Fermi level it is lowest (0.20) at −0.60 eV.", "The remaining notes are on the crystal's structure and ground state.", "Another structure of this formula, one from Alexandria in space group P-3m1, lies 74 meV per atom below the crystal."]}, "run_times": {"this_property": ["Our DFT code, r²SCAN+rVV10 single point with density of states (24 atoms, 81 k-points, 510-point k-mesh for the density of states): 81 s on 16 vCPUs (AMD EPYC)."]}}